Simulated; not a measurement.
{"title": "Co-reactant's ligand exchange, on β-Si₃N₄(0001) with 6.0 NH₂ and 6.0 NH per nm²: first Ti(NMe₂)₄ binds at N–H and loses NMe₂ as HNMe₂; and in this step NH₃ replaces the grafted group's NMe₂ with NH₂, releasing HNMe₂, helped by one NH₃ from the gas, which passes the proton on", "sort": "co-reactant's ligand exchange", "process": "Steps of this sort occur in a co-reactant's half-cycle of atomic layer deposition. These molecules and this surface are one of many combinations that were calculated for comparison, and need not be a working process.", "equation": "N–Ti(NMe₂)₃* + NH₃ + NH₃ → N–Ti(NH₂)(NMe₂)₂* + HNMe₂ + NH₃", "notation": "A star marks what is bound to the surface. The atoms before a grafted atom count the surface's hydrogens that its ligands have taken, and it may be bonded to more. NMe₂ is dimethylamido. Energies from the gas include the helping molecule's own adsorption.", "surface": "β-Si₃N₄(0001) with 6.0 NH₂ and 6.0 NH per nm², carrying the product of N–H* + Ti(NMe₂)₄ → N–Ti(NMe₂)₃* + HNMe₂. Its Ti atom is bonded to one NH of the face's own", "molecules": ["Ti(NMe₂)₄, tetrakis(dimethylamido)titanium (TDMAT)", "NH₃, ammonia", "HNMe₂, dimethylamine"], "series": [{"series": "on several surfaces: first Ti(NMe₂)₄ binds at X–H and loses NMe₂ as HNMe₂; and in this step NH₃ replaces the grafted group's NMe₂ with NH₂, releasing HNMe₂, helped by one NH₃ from the gas, which passes the proton on", "what_changes": "the surface", "here": "β-Si₃N₄(0001) with 6.0 NH₂ and 6.0 NH per nm²"}, {"series": "on β-Si₃N₄(0001) with 6.0 NH₂ and 6.0 NH per nm²: first M(NMe₂)₄ binds at N–H and loses NMe₂ as HNMe₂; and in this step NH₃ replaces the grafted group's NMe₂ with NH₂, releasing HNMe₂, helped by one NH₃ from the gas, which passes the proton on", "what_changes": "the central atom M", "here": "Ti"}, {"series": "on β-Si₃N₄(0001) with 6.0 NH₂ and 6.0 NH per nm²: first Ti(NMe₂)₄ binds at N–H and loses NMe₂ as HNMe₂; and in this step NH₃ replaces the grafted group's NMe₂ with NH₂, releasing HNMe₂, with or without a helper, whose own adsorption counts in energies from the gas", "what_changes": "the helping molecule", "here": "one NH₃ from the gas, which passes the proton on"}], "method": {"slab": "The slab was cut from the bulk crystal, with five atomic planes. Its lowest layers are held at the bulk's places, and their cut bonds are capped with H. Its top was annealed with the learned potential PET-MAD-S 1.6, and r²SCAN+rVV10 then chose among several forms. The cell has r²SCAN+rVV10's own lattice constants. The crystal's own narrow channels run straight through the slab, to its held back. For this record DFT relaxed all but the 60 held atoms of the slab's 186 (TiSi₄₅C₆H₆₂N₇₂), in a periodic cell of 13.16 by 13.16 Å at 120° (1.50 nm²) that is 27.5 Å high. Any DFT that went into making the slab beforehand, as for its lattice constants, was done in our DFT code, another plane-wave PAW code.", "dft": "Plane-wave PAW DFT in VASP 6.6.1, with a cutoff of 500 eV, the Γ point alone, Gaussian smearing of 0.01 eV and a dipole correction. Each gas is one molecule in a box, at the same cutoff. The PAW datasets are VASP's C_GW_new, H_GW, N_GW_new, Si and Ti_sv_GW, whose projectors are applied in real space on slabs. Structures were converged on r²SCAN+rVV10's own forces, to 0.03 eV/Å unless a doubt says otherwise, by our optimiser, in which a learned potential only chooses the next point. Each energy is then a single point from a fresh start, with its total moment held at a whole number. Where a closed shell on a slab had orbitals that polarise easily, or a narrow gap, a start with opposed moments was tried too, and a triplet if that won, if the gap was narrow or, in r²SCAN+rVV10, if one atom had filled and empty levels close together. A molecule with a small gap was tried at other total moments. Other methods began from r²SCAN+rVV10's moments, and on a slab kept an open shell's total. The lowest state is given, and that search can miss a lower one. The values in HSE06-D3(BJ), rev-vdW-DF2 and RPBE are such single points on r²SCAN+rVV10's structures, and not those methods' own minima or saddles. RPBE has no dispersion term, so can put a state that dispersion binds, as it does a large adsorbed molecule, far too high. Short launches in RPBE start each run, seed its spins, and print the charges of r²SCAN+rVV10's orbitals, which they then hold still. Their energies and forces, of which VASP can warn, aren't used.", "search": "Paths were searched with the potential PET-MAD (PET-MAD-S 1.6, learned from r²SCAN without spin), with D3(BJ) added. From 3 choices of reacting atoms it relaxed 224 poses with the bonds half made, tried to climb from 32 of them to saddles, and drove the bonds from 20 other starts, and found 47 paths, repeats included. A second learned potential made 156 further searches for saddles and relaxed 200 poses of the adsorbed gas. The path that is given began as the second potential's proposal. 9 of the lowest paths were then tried in DFT. The record gives one that runs downhill from the gas if there is one, and otherwise the lowest, preferring those without side reactions. Each saddle has a negative curvature in DFT, and was followed down on both sides. A lower path, or another reaction altogether, may exist. Any barrier between the gas and the path's start wasn't searched for in DFT.", "clusters": "A value “on a cluster” is the slab's in HSE06-D3(BJ), plus the named method's less HSE06-D3(BJ)'s on C2H18N6Ti, which is cut from each structure around the reacting atoms, with H on its 5 cut bonds. A gas is its own cluster. Those runs are PySCF's, all-electron and scalar-relativistic (X2C), with density fitting and no counterpoise correction. The functionals are in x2c-TZVPPall with added diffuse functions, and the VV10 and rVV10 terms are evaluated on densities that were converged without them. CCSD(T) is on restricted Hartree–Fock orbitals in x2c-TZVPPall, with a frozen core, and without the empty natural orbitals that MP2 and HSE06 hardly fill. MP2 adds those orbitals and the step to x2c-QZVPPall with diffuse functions, without extrapolating. Whatever the cluster leaves out, such as most of a molecule's binding by dispersion, stays the hybrid's. As a test of the cut, the change from r²SCAN+rVV10 to HSE06-D3(BJ) in the barrier differs by 0.03 eV between cluster and slab, or 4% of that value. In six other cases, ωB97M-V's values on a cluster lay a mean 0.07 eV (6%) from its values on the whole slab in our DFT code, mostly binding more, and 0.19 eV (25%) for one adsorption.", "zero_point_terms": "They are harmonic, from the vibrations of 15 atoms at and around the reacting bonds, with all the others held. Each is for r²SCAN+rVV10's own states, and needn't suit a method whose value is between others. None is given for a value whose free molecule isn't wholly among those atoms. DFT's are from central differences of 0.03 Å, which soften the turning of an X–H, so that a free H₂'s or HF's reads up to about 200i cm⁻¹. "}, "known_errors": ["This sort of step missed our check against measurements. Against 4 measured apparent activation energies, of silanes with silica's OH and of water with Al–CH₃, with zero-point terms added, r²SCAN+rVV10 was off by 0.27 eV on average (31% of their mean size), and too low in 2. On the same structures the error was 0.26 eV (30%) in HSE06-D3(BJ), 0.28 eV (33%) in rev-vdW-DF2, 0.48 eV (56%) in RPBE. Of 5 differences over 0.3 eV between those cases, r²SCAN+rVV10 had the right sign in 3, and was off by 0.45 eV (55%) on average. One reference was measured in supercritical CO₂, and one is our slope through two measured rates. No barrier of a metal precursor, or on a nitride, was checked. As a rough test of energies, one molecule's ligand exchanges in r²SCAN+rVV10 released this share of a whole cycle's measured heat, which includes the film's condensation: 72% for Al₂O₃. These checks, and any counts of repeated searches, are from calculations in our DFT code, another code. On our DFT code's structures for 81 cases, VASP's barriers and energies differed from that code's by a mean 0.016 eV in r²SCAN+rVV10 (1.4% of their mean size), by 0.009 eV or less in HSE06-D3(BJ) and RPBE (under 1%), and by 0.031 eV in rev-vdW-DF2 (3%). In the 38 quickest of 64 cases that were repeated whole, r²SCAN+rVV10's values differed by a median 0.013 eV (1%). But three of those searches ended with another path or site, and had values up to fourfold, or 1.5 eV, apart.", "In 97 random steps of this kind, searched with one potential, a second search with twice the tries found a path more than 0.1 eV lower, or one with no barrier, in 16, where barriers averaged 0.9 eV. Three slower ones hadn't ended, and neither search can find a mechanism that wasn't among its routes.", "In our DFT code, a finer k-mesh moved barriers and reaction energies by under 0.01 eV on average (under 1%), and by 0.17 eV at most.", "Energies are electronic ones, extrapolated to no smearing, with no zero-point, thermal or entropy terms and no spin–orbit coupling. They hold for this slab and coverage, and the slab's size wasn't varied for this case."], "reacting_bonds": {"site_and_mechanism": "at the grafted Ti, with NH₃ passing the proton on", "bonds_to_form": ["H188–N191", "H192–N170", "Ti159–N187"], "bonds_to_break": ["N191–H192", "N187–H188"], "bonds_free_to_break_or_stay": ["Ti159–N170"]}, "outcome": "Two saddles were found on the path.", "values": [{"quantity": "barrier", "definition": "The energy of saddle 2 less that of the adsorbed complex. It's the path's largest rise from a minimum to a later saddle. The path itself starts 0.06 eV above the latter, and no barrier between those two was calculated.", "eV": {"r²SCAN+rVV10": 0.89, "CCSD(T) on a cluster": 1.0, "HSE06-D3(BJ)": 1.01, "rev-vdW-DF2": 0.93, "RPBE": 1.49, "ωB97M-V on a cluster": 1.01}, "agreement": "The slab's 3 methods with dispersion span 0.12 eV, or 13% of r²SCAN+rVV10's value.", "zero_point_term_to_add_eV": {"r²SCAN+rVV10": -0.11}}, {"quantity": "saddle's energy from the gas", "definition": "The energy of saddle 2 less that of the reactants apart. It's negative where the saddle lies below the gas's level.", "eV": {"r²SCAN+rVV10": 0.15, "CCSD(T) on a cluster": 0.32, "HSE06-D3(BJ)": 0.39, "rev-vdW-DF2": 0.32, "RPBE": 1.75, "ωB97M-V on a cluster": 0.38}, "agreement": "The slab's 3 methods with dispersion agree on the sign, and span 0.24 eV, or 160% of r²SCAN+rVV10's value. RPBE, without dispersion, has the same sign as r²SCAN+rVV10.", "zero_point_term_to_add_eV": {"r²SCAN+rVV10": 0.08}}, {"quantity": "reverse barrier", "definition": "The energy of saddle 2 less that of the path's end. It's the largest such rise on the way back from the path's end.", "eV": {"r²SCAN+rVV10": 0.49, "CCSD(T) on a cluster": 0.62, "HSE06-D3(BJ)": 0.6, "rev-vdW-DF2": 0.53, "RPBE": 0.93, "ωB97M-V on a cluster": 0.66}, "agreement": "The slab's 3 methods with dispersion span 0.11 eV, or 22% of r²SCAN+rVV10's value.", "zero_point_term_to_add_eV": {"r²SCAN+rVV10": -0.1}}, {"quantity": "largest rise", "definition": "Each method's own largest rise from one state to a later one, between the reactants and the products, among the states that it calculated. In r²SCAN+rVV10 it's from the adsorbed complex to saddle 2.", "eV": {"r²SCAN+rVV10": 0.89, "CCSD(T) on a cluster": 1.0, "HSE06-D3(BJ)": 1.01, "rev-vdW-DF2": 0.93, "RPBE": 1.75, "ωB97M-V on a cluster": 1.01}, "agreement": "The slab's 3 methods with dispersion span 0.12 eV, or 13% of r²SCAN+rVV10's value.", "zero_point_term_to_add_eV": {"r²SCAN+rVV10": -0.11}}, {"quantity": "adsorption energy", "definition": "The energy of the adsorbed complex less that of the reactants apart. It's negative where the gas binds, before it reacts. Only places near the reacting sites were searched.", "eV": {"r²SCAN+rVV10": -0.74, "CCSD(T) on a cluster": -0.68, "HSE06-D3(BJ)": -0.62, "rev-vdW-DF2": -0.61, "RPBE": 0.26, "ωB97M-V on a cluster": -0.64}, "agreement": "The slab's 3 methods with dispersion agree on the sign, and span 0.13 eV, or 18% of r²SCAN+rVV10's value. RPBE, without dispersion, has the opposite sign to r²SCAN+rVV10.", "zero_point_term_to_add_eV": {"r²SCAN+rVV10": 0.2}}, {"quantity": "reaction energy", "definition": "The energy of the products apart less that of the reactants apart. It's negative where the step releases energy. The surface after was relaxed from this path's end, and may not be in its lowest form.", "eV": {"r²SCAN+rVV10": 0.12, "CCSD(T) on a cluster": 0.11, "HSE06-D3(BJ)": 0.07, "rev-vdW-DF2": 0.09, "RPBE": -0.35, "ωB97M-V on a cluster": 0.03}, "agreement": "The slab's 3 methods with dispersion agree on the sign, and span 0.05 eV, or 42% of r²SCAN+rVV10's value. RPBE, without dispersion, has the opposite sign to r²SCAN+rVV10."}, {"quantity": "reaction energy to the lowest product found", "definition": "The same equation's energy, to the lowest product of a separate search over sites and conformers, which a learned potential proposed and DFT relaxed. No path to that product was calculated. This case's series take this value. Its route or site, before it relaxed: at the grafted Ti, with NH₃ passing the proton on. In it Ti159 is bonded to N170, N187, N179 and N134; N187 is bonded to H190, H189 and Ti159.", "eV": {"r²SCAN+rVV10": -0.01, "HSE06-D3(BJ)": -0.07, "rev-vdW-DF2": -0.03, "RPBE": -0.4}, "agreement": "The slab's 3 methods with dispersion agree on the sign, and span 0.06 eV."}, {"quantity": "reaction energy before anything leaves", "definition": "The energy of the path's end less that of the reactants apart.", "eV": {"r²SCAN+rVV10": -0.35, "CCSD(T) on a cluster": -0.3, "HSE06-D3(BJ)": -0.21, "rev-vdW-DF2": -0.21, "RPBE": 0.82, "ωB97M-V on a cluster": -0.28}, "agreement": "The slab's 3 methods with dispersion agree on the sign, and span 0.14 eV, or 40% of r²SCAN+rVV10's value. RPBE, without dispersion, has the opposite sign to r²SCAN+rVV10.", "zero_point_term_to_add_eV": {"r²SCAN+rVV10": 0.18}}, {"quantity": "desorption energy of what leaves", "definition": "The energy of the products apart less that of the path's end. It includes the surface's relaxation afterwards, and no barrier to it was searched for.", "eV": {"r²SCAN+rVV10": 0.47, "CCSD(T) on a cluster": 0.41, "HSE06-D3(BJ)": 0.29, "rev-vdW-DF2": 0.3, "RPBE": -1.18, "ωB97M-V on a cluster": 0.31}, "agreement": "The slab's 3 methods with dispersion agree on the sign, and span 0.18 eV, or 38% of r²SCAN+rVV10's value. RPBE, without dispersion, has the opposite sign to r²SCAN+rVV10."}], "rate_constants": {"about": "log₁₀ of rates in s⁻¹ over one saddle at one site, by harmonic transition-state theory. Each takes its method's energies, and r²SCAN+rVV10's quantum vibrations of the atoms that the zero-point terms cover, with those under 50 cm⁻¹ raised to that. The spread is that of the methods with dispersion. It isn't the whole error, since tunnelling, other paths, anharmonic motion and the other atoms' entropy are left out. None is given where a barrier is too low for the theory, or from a molecule that the method binds by under 3kT. They haven't been checked against measurements, and aren't rates of growth or etching.", "tables": [{"of": "From the adsorbed complex over saddle 2. The molecule can desorb instead, so this doesn't rank gases by how readily they react.", "rates": [{"celsius": 100, "log10_per_second": {"r²SCAN+rVV10": 0.9, "CCSD(T) on a cluster": -0.6, "HSE06-D3(BJ)": -0.8, "rev-vdW-DF2": 0.3, "RPBE": null, "ωB97M-V on a cluster": -0.8}, "spread_in_decades": 1.7}, {"celsius": 200, "log10_per_second": {"r²SCAN+rVV10": 3.0, "CCSD(T) on a cluster": 1.9, "HSE06-D3(BJ)": 1.7, "rev-vdW-DF2": 2.5, "RPBE": null, "ωB97M-V on a cluster": 1.7}, "spread_in_decades": 1.3}, {"celsius": 300, "log10_per_second": {"r²SCAN+rVV10": 4.4, "CCSD(T) on a cluster": 3.5, "HSE06-D3(BJ)": 3.3, "rev-vdW-DF2": 4.0, "RPBE": null, "ωB97M-V on a cluster": 3.3}, "spread_in_decades": 1.1}, {"celsius": 400, "log10_per_second": {"r²SCAN+rVV10": 5.4, "CCSD(T) on a cluster": 4.6, "HSE06-D3(BJ)": 4.5, "rev-vdW-DF2": 5.1, "RPBE": null, "ωB97M-V on a cluster": 4.5}, "spread_in_decades": 0.9}]}, {"of": "Backwards from the path's end over saddle 2. The molecule can desorb instead, so this doesn't rank gases by how readily they react.", "rates": [{"celsius": 100, "log10_per_second": {"r²SCAN+rVV10": 6.2, "CCSD(T) on a cluster": 4.6, "HSE06-D3(BJ)": 4.8, "rev-vdW-DF2": 5.8, "RPBE": null, "ωB97M-V on a cluster": 4.0}, "spread_in_decades": 2.2}, {"celsius": 200, "log10_per_second": {"r²SCAN+rVV10": 7.3, "CCSD(T) on a cluster": 6.0, "HSE06-D3(BJ)": 6.2, "rev-vdW-DF2": 7.0, "RPBE": null, "ωB97M-V on a cluster": 5.6}, "spread_in_decades": 1.7}, {"celsius": 300, "log10_per_second": {"r²SCAN+rVV10": 8.0, "CCSD(T) on a cluster": 7.0, "HSE06-D3(BJ)": 7.1, "rev-vdW-DF2": 7.7, "RPBE": null, "ωB97M-V on a cluster": 6.6}, "spread_in_decades": 1.4}, {"celsius": 400, "log10_per_second": {"r²SCAN+rVV10": 8.5, "CCSD(T) on a cluster": 7.6, "HSE06-D3(BJ)": 7.7, "rev-vdW-DF2": 8.3, "RPBE": null, "ωB97M-V on a cluster": 7.3}, "spread_in_decades": 1.2}]}]}, "notes": ["HSE06-D3(BJ)'s exact exchange is on VASP's coarser grid (PRECFOCK = Fast). "], "states": {"about": "All of these are r²SCAN+rVV10's, unless a key names another method. An atom's number is its place in the cell, and a bonded neighbour is any atom within about 1.3 times the sum of the covalent radii, which at a saddle can be a mere contact. Energies count from the surface before the step, with any arriving gas far away. An imaginary wavenumber is from DFT's curvature along a direction that the optimiser's model gave, so its size is roughly a lower limit. Stiff vibrations are the harmonic ones above 1300 cm⁻¹, of the atoms around the reacting bonds alone. A slab's gap and edges are those of the whole thin slab at its k-points, surface states and underside included, so they aren't the material's own. Where a molecule has no bound empty level, its LUMO is a state of its box. The dipole is the whole cell's, and is positive where its positive end is on top. Bader's charges are from VASP's smooth valence density, in basins that critic2 found, and in tests lay up to 0.23 e from those of our DFT code (about 6% of Si's, and 10% of H's). ", "in_order": [{"state": "the surface before the step", "is": "a minimum", "lengths_Å": {"Ti159–N170": 1.91}, "bonded_neighbours_Å": {"Ti159": "N179 1.90, N170 1.91, N134 1.93, N161 1.95", "N170": "C171 1.44, C169 1.45, Ti159 1.91"}, "bader_charges_e": {"Ti159": 2.06, "N170": -1.28}, "gap_eV": {"r²SCAN+rVV10": 2.84, "HSE06-D3(BJ)": 3.93}, "band_edges_from_the_vacuum_eV": {"r²SCAN+rVV10": {"highest_filled": -4.21, "lowest_empty": -1.38}, "HSE06-D3(BJ)": {"highest_filled": -4.83, "lowest_empty": -0.89}}, "dipole_e_Å": 0.78}, {"state": "the first arriving gas", "is": "a molecule of NH₃", "lengths_Å": {"N187–H188": 1.01}, "stiff_vibrations_per_cm": [1663, 1665, 3449, 3570, 3574], "bonded_neighbours_Å": {"N187": "H189 1.01, H188 1.01, H190 1.01", "H188": "N187 1.01"}, "bader_charges_e": {"N187": -1.23, "H188": 0.41}, "homo_lumo_gap_eV": {"r²SCAN+rVV10": 6.21, "HSE06-D3(BJ)": 6.75}}, {"state": "the second arriving gas", "is": "a molecule of NH₃", "lengths_Å": {"N191–H192": 1.01}, "stiff_vibrations_per_cm": [1663, 1665, 3449, 3570, 3574], "bonded_neighbours_Å": {"N191": "H193 1.01, H192 1.01, H194 1.01", "H192": "N191 1.01"}, "bader_charges_e": {"N191": -1.23, "H192": 0.41}, "homo_lumo_gap_eV": {"r²SCAN+rVV10": 6.21, "HSE06-D3(BJ)": 6.75}}, {"state": "the adsorbed complex", "is": "a minimum off the path, the lowest that was found with the gas whole, which may lie at another site", "energy_eV": -0.74, "lengths_Å": {"H188–N191": 2.17, "N191–H192": 1.02, "N187–H188": 1.02, "N187–Ti159": 2.32, "H190–N150": 2.12}, "bonded_neighbours_Å": {"N150": "H153 1.01, H156 1.01, Si91 1.73", "Ti159": "N179 1.94, N170 1.96, N134 1.98, N161 1.98, N187 2.32", "N187": "H188 1.02, H189 1.02, H190 1.02, Ti159 2.32", "H188": "N187 1.02", "H190": "N187 1.02", "N191": "H193 1.01, H194 1.01, H192 1.02", "H192": "N191 1.02"}, "bader_charges_e": {"N150": -1.67, "Ti159": 2.11, "N187": -1.38, "H188": 0.47, "H190": 0.46, "N191": -1.28, "H192": 0.46, "sum over the atoms from the gas": 0.02}, "gap_eV": {"r²SCAN+rVV10": 2.96, "HSE06-D3(BJ)": 4.0}, "dipole_e_Å": 0.63}, {"state": "the path's start", "is": "a minimum", "energy_eV": -0.68, "lengths_Å": {"H188–N191": 2.18, "H192–N170": 2.82, "Ti159–N187": 2.26, "N191–H192": 1.02, "N187–H188": 1.02, "Ti159–N170": 2.02}}, {"state": "saddle 1", "is": "a saddle", "energy_eV": 0.05, "lengths_Å": {"H188–N191": 2.67, "H192–N170": 1.32, "Ti159–N187": 2.33, "N191–H192": 1.25, "N187–H188": 1.02, "Ti159–N170": 2.29}, "angles_deg": {"H192–N191–H188": 90, "N187–H188–N191": 96, "N191–H192–N170": 147, "Ti159–N170–H192": 72, "H188–N187–Ti159": 113, "N170–Ti159–N187": 82}, "imaginary_wavenumber_per_cm": 970, "bonded_neighbours_Å": {"Ti159": "N179 1.94, N161 1.99, N134 1.99, N191 2.28, N170 2.29, N187 2.33", "N170": "H192 1.32, C169 1.45, C171 1.45, Ti159 2.29", "N187": "H188 1.02, H189 1.02, H190 1.03, Ti159 2.33", "H188": "N187 1.02", "N191": "H194 1.01, H193 1.01, H192 1.25, Ti159 2.28", "H192": "N191 1.25, N170 1.32"}, "bader_charges_e": {"Ti159": 2.14, "N170": -1.24, "N187": -1.32, "H188": 0.41, "N191": -1.36, "H192": 0.5}, "gap_eV": {"r²SCAN+rVV10": 2.69, "HSE06-D3(BJ)": 3.86}, "dipole_e_Å": 0.58}, {"state": "intermediate 1", "is": "a minimum", "energy_eV": -0.44, "lengths_Å": {"H188–N191": 2.45, "H192–N170": 1.02, "Ti159–N187": 2.38, "N191–H192": 2.19, "N187–H188": 1.02, "Ti159–N170": 2.4}, "other_bonds_since_the_reactants": "Ti159–N191 formed"}, {"state": "saddle 2", "is": "a saddle", "energy_eV": 0.15, "lengths_Å": {"H188–N191": 1.27, "H192–N170": 1.02, "Ti159–N187": 2.19, "N191–H192": 2.34, "N187–H188": 1.32, "Ti159–N170": 2.38}, "angles_deg": {"H192–N191–H188": 100, "N187–H188–N191": 147, "N191–H192–N170": 105, "Ti159–N170–H192": 92, "H188–N187–Ti159": 75, "N170–Ti159–N187": 84}, "imaginary_wavenumber_per_cm": 1141, "bonded_neighbours_Å": {"Ti159": "N179 1.97, N134 1.97, N161 1.97, N187 2.19, N191 2.31, N170 2.38", "N170": "H192 1.02, C169 1.47, C171 1.47, Ti159 2.38", "N187": "H189 1.02, H190 1.02, H188 1.32, Ti159 2.19", "H188": "N191 1.27, N187 1.32", "N191": "H194 1.01, H193 1.02, H188 1.27, Ti159 2.31", "H192": "N170 1.02"}, "bader_charges_e": {"Ti159": 2.14, "N170": -1.18, "N187": -1.44, "H188": 0.51, "N191": -1.36, "H192": 0.44}, "gap_eV": {"r²SCAN+rVV10": 2.77, "HSE06-D3(BJ)": 3.82}, "dipole_e_Å": 0.75}, {"state": "the path's end", "is": "a minimum", "energy_eV": -0.35, "lengths_Å": {"H188–N191": 1.03, "H192–N170": 1.02, "Ti159–N187": 2.0, "N191–H192": 2.29, "N187–H188": 2.1, "Ti159–N170": 2.37}, "bonded_neighbours_Å": {"Ti159": "N134 1.92, N179 1.97, N161 1.98, N187 2.00, N170 2.37", "N170": "H192 1.02, C169 1.47, C171 1.47, Ti159 2.37", "N187": "H189 1.02, H190 1.02, Ti159 2.00", "H188": "N191 1.03", "N191": "H193 1.02, H194 1.02, H188 1.03", "H192": "N170 1.02"}, "bader_charges_e": {"Ti159": 2.12, "N170": -1.18, "N187": -1.41, "H188": 0.48, "N191": -1.31, "H192": 0.47}, "gap_eV": {"r²SCAN+rVV10": 2.99, "HSE06-D3(BJ)": 4.03}, "dipole_e_Å": 0.68}, {"state": "the surface after the step", "is": "a minimum", "lengths_Å": {"Ti159–N187": 1.92}, "stiff_vibrations_per_cm": [1527, 3421, 3565], "bonded_neighbours_Å": {"Ti159": "N179 1.89, N134 1.90, N187 1.92, N161 1.94", "N187": "H189 1.01, H190 1.02, Ti159 1.92"}, "bader_charges_e": {"Ti159": 2.08, "N187": -1.42}, "gap_eV": {"r²SCAN+rVV10": 3.09, "HSE06-D3(BJ)": 4.12}, "band_edges_from_the_vacuum_eV": {"r²SCAN+rVV10": {"highest_filled": -4.29, "lowest_empty": -1.2}, "HSE06-D3(BJ)": {"highest_filled": -4.89, "lowest_empty": -0.77}}, "dipole_e_Å": 0.71}, {"state": "the first leaving gas", "is": "a molecule of C₂H₇N", "lengths_Å": {"H192–N170": 1.01}, "stiff_vibrations_per_cm": [1473, 3488], "bonded_neighbours_Å": {"N170": "H192 1.01, C169 1.45, C171 1.45", "H192": "N170 1.01"}, "bader_charges_e": {"N170": -1.14, "H192": 0.39}, "homo_lumo_gap_eV": {"r²SCAN+rVV10": 5.13, "HSE06-D3(BJ)": 5.61}}, {"state": "the second leaving gas", "is": "a molecule of NH₃", "lengths_Å": {"H188–N191": 1.01}, "stiff_vibrations_per_cm": [1662, 1665, 3448, 3569, 3573], "bonded_neighbours_Å": {"H188": "N191 1.01", "N191": "H188 1.01, H194 1.01, H193 1.01"}, "bader_charges_e": {"H188": 0.41, "N191": -1.22}, "homo_lumo_gap_eV": {"r²SCAN+rVV10": 6.21, "HSE06-D3(BJ)": 6.75}}]}, "structures": {"about": "Positions in Å of the reacting groups and the atoms that hold them, with the vacuum along +z. The slab is periodic in its plane, so two bonded atoms may be printed a cell apart. The minima and saddles are r²SCAN+rVV10's.", "the path's start": "N134 1.91 8.93 14.50; Ti159 2.44 8.86 16.35; N161 3.72 10.27 17.00; C169 2.62 5.83 17.38; N170 1.91 7.05 17.09; C171 0.53 6.82 17.49; H172 3.70 5.90 17.22; H173 2.25 4.98 16.78; H174 2.48 5.53 18.44; H175 0.15 5.87 17.06; H176 0.43 6.71 18.58; H177 -0.13 7.61 17.15; N179 0.97 9.71 17.28; N187 4.33 7.71 15.86; H188 4.80 7.46 16.74; H189 4.12 6.84 15.37; H190 5.03 8.20 15.29; N191 4.96 7.44 18.91; H192 3.98 7.68 18.89; H193 5.06 6.64 19.54; H194 5.45 8.22 19.34", "saddle 1": "N134 1.93 9.02 14.59; Ti159 2.45 9.20 16.50; N161 3.67 10.75 16.81; C169 2.20 5.91 16.84; N170 1.56 7.18 17.10; C171 0.12 7.10 17.11; H172 3.21 5.90 17.27; H173 2.29 5.65 15.78; H174 1.65 5.08 17.33; H175 -0.23 6.12 17.48; H176 -0.29 7.86 17.78; H177 -0.34 7.25 16.12; N179 0.90 10.08 17.28; N187 4.26 7.86 15.91; H188 4.77 7.51 16.71; H189 3.96 7.03 15.40; H190 4.97 8.29 15.31; N191 3.09 8.44 18.56; H192 2.21 7.67 18.14; H193 4.00 8.02 18.72; H194 2.87 8.97 19.39", "saddle 2": "N134 1.91 9.02 14.59; Ti159 2.54 9.15 16.45; N161 3.70 10.72 16.75; C169 2.10 5.84 16.95; N170 1.44 7.15 17.11; C171 0.02 7.12 16.73; H172 3.09 5.87 17.40; H173 2.22 5.63 15.88; H174 1.51 5.03 17.40; H175 -0.45 6.17 17.03; H176 -0.49 7.94 17.22; H177 -0.08 7.24 15.66; N179 1.01 9.94 17.40; N187 4.22 7.81 16.02; H188 4.20 7.92 17.33; H189 4.02 6.90 15.61; H190 5.00 8.18 15.48; N191 3.60 8.38 18.36; H192 1.49 7.40 18.09; H193 3.34 7.67 19.03; H194 4.14 9.08 18.87", "the path's end": "N134 1.92 8.98 14.52; Ti159 2.55 9.00 16.33; N161 3.72 10.50 16.88; C169 2.31 5.72 17.11; N170 1.69 7.04 17.34; C171 0.23 6.96 17.21; H172 3.35 5.74 17.42; H173 2.27 5.48 16.04; H174 1.78 4.94 17.67; H175 -0.15 6.00 17.60; H176 -0.24 7.77 17.77; H177 -0.06 7.05 16.17; N179 1.07 9.76 17.39; N187 4.14 7.80 16.22; H188 4.31 7.67 18.31; H189 4.01 6.87 15.82; H190 4.92 8.19 15.69; N191 3.99 7.62 19.29; H192 1.95 7.30 18.30; H193 4.47 6.84 19.72; H194 4.33 8.45 19.75"}, "run_times": ["search for the lowest product with the learned potential PET-MAD and D3(BJ), 2 runs (194 to 196 atoms): 836 to 1,886 s each on 16 vCPUs (AMD EPYC).", "first guesses at the step's saddles with the learned potential PET-MAD and D3(BJ), 2 runs (194 to 196 atoms): 786 to 1,939 s each on 16 vCPUs (AMD EPYC, Intel Xeon).", "relaxations with a learned potential, and not DFT, 3 runs (180 to 194 atoms): 34 to 61 s each on one shared H100.", "checks of the proposed structures with the learned potential PET-MAD and D3(BJ), 3 runs (194 to 196 atoms): 99 to 775 s each on 8 vCPUs (AMD EPYC, Intel Xeon).", "search for the step's paths with the learned potential PET-MAD and D3(BJ) (194 atoms): 11,680 s on 16 vCPUs (AMD EPYC).", "searches for saddles and their ends with a learned potential, and not DFT, 3 runs (194 atoms): 26 to 415 s each on one shared H100.", "single points of a molecule or a capped cluster in HSE06-D3(BJ), ωB97M-V, r²SCAN+rVV10, in a triple-zeta basis, in PySCF, 9 runs (4 to 27 atoms): 7 to 257 s each on 8 vCPUs (AMD EPYC, Intel Xeon).", "CCSD(T) of a molecule or a capped cluster in a triple-zeta basis, with MP2 in a quadruple-zeta one, in PySCF, 5 runs (19 to 27 atoms): 447 to 2,304 s each on 16 vCPUs (AMD EPYC, Intel Xeon).", "CCSD(T) of a molecule or a capped cluster in a triple-zeta basis, with MP2 in a quadruple-zeta one, in PySCF, 4 runs (4 to 13 atoms): 7 to 169 s each on 8 vCPUs (AMD EPYC, Intel Xeon)."]}